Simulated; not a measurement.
{"film": "amorphous SrTiO₃", "guest": "Ta", "method": "Plane-wave PAW DFT in our DFT code, at Γ, in fixed periodic cells with one added atom of the guest. Many starts were proposed by a learned potential, and r²SCAN found every structure here, with a cutoff of 330 eV, coarse grids and a held total spin. Energies are single points at those structures, with a free spin and the program's search for lower electronic states, in r²SCAN, r²SCAN+rVV10 and PBEsol at 570 eV, and in HSE06 and DD-PBE0 at 510 eV. (The cutoffs are smooth, and the program's warnings quote their upper ends, 10% higher.) Another method may prefer another site, spin or path than r²SCAN's. DD-PBE0 is PBE0 with 1/ε∞ of exact exchange, here 0.26. A full shell with a wide gap was tested for a magnetic state only in r²SCAN. There is no spin–orbit coupling, and no thermal or zero-point term. A cell's highest filled and lowest empty Kohn–Sham levels are given where they lie at the guest, shifted for its images, which can put them outside the gap.", "cells": "The film is modelled by 6 periodic cells, with no surface, which were chosen from 8 for a low energy and a wide gap. First the learned potential PET-MAD-S 1.6 quenched them from the melt at a median rate of about 60 K/ps, with springs to keep hot anions from pairing. r²SCAN, in an earlier build of our DFT code, then aged each by keeping whichever of over 100 local disturbances lowered it, and r²SCAN+rVV10 relaxed it to zero stress. This record uses 2 of them.", "check_against_measurements": "We found no measured energy of solution or charge level to check these against. Ten ions' bonds in silica, two silicate glasses and As₂Se₃ were a mean of 3.7% from those in X-ray absorption, and mostly too long, which missed our mark of 3%. The measured ions have compensating charges nearby, which these lack, and six are in a glass of another composition.", "known_errors": "Cells scatter by a median 0.14 eV, and in 10 trials another seed's first search moved the stablest energy by a mean of 0.15 eV (each about 6% of a typical one), and at worst by 0.65 eV. In cells four times as large, 9 energies at charge +1 moved by a mean of 0.02 eV (about 1%), 16 at +2 by 0.10 eV (2%), and 10 at higher charges by 0.25 eV (5%), and at worst by 0.53 eV. About a tenth of charged sites have a potential that is centred away from the guest, and can be further off. VASP's r²SCAN, at the same structures, differed from 21 energies of solution by a mean of 0.04 eV (1.5%). A search twice as hard found a site over 0.1 eV lower for 16 of 81 charges, and ended that much higher for 3. Real films have rarer and deeper sites, and other defects, than a few small cells do, and their density may differ.", "film_alone": {"atoms_in_a_cell": {"O": 63, "Sr": 21, "Ti": 21}, "density_g_per_cm3": 4.22, "r²SCAN_permittivity_at_Γ_as_a_median_of_three_cells": {"static": 15.32, "optical": 3.8}, "gap_at_Γ_eV": {"r²SCAN": 3.57, "r²SCAN+rVV10": 3.56, "PBEsol": 3.17, "HSE06": 4.8, "DD-PBE0": 5.67}}, "definitions": "An energy of solution is that of moving one atom from its own crystal (bcc Ta, relaxed in each semilocal method on a dense mesh), or from the vacuum, to the lowest site found in a cell. Any electrons go to or from the middle of that method's gap. A real contact sets another Fermi level, and each eV higher adds the charge × 1 eV, so a negative energy needn't mean that the metal dissolves. A charge is the whole cell's, and needn't be the guest's oxidation state. Its images are corrected by Kumagai and Oba's scheme. Charges from 0 to +5 were tried. A learned potential relaxed over 100 starts in a cell, in its voids and its bonds, and at each charge r²SCAN relaxed the lowest few and some others. In cell 1 r²SCAN also started from low sites found there for Mo and W. In cell 2 r²SCAN also started from low sites found there for W and Mo. The guest replaces no atom, so a slow reaction with the film could end lower. A charge has values only if r²SCAN leaves no loose electron, hole or spin in the film in at least half of the cells, though the film's own bonds may take up or give a pair of electrons. A level under 0 or over the gap lies in a band. Two of the film's atoms count as bonded up to 0.33 Å over their covalent radii's sum, unless both are Si, Ge, B or P and they share two or more N, O or C neighbours. A bond is listed as broken or made only if their distance also changes by over 0.5 Å, and a metal's contacts with metals, Si or Ge aren't listed.", "stablest_charge_at_mid-gap": {"r²SCAN": "+5", "r²SCAN+rVV10": "+5", "PBEsol": "+5", "HSE06": "+5", "DD-PBE0": "+5"}, "its_mean_energy_of_solution_eV": {"from_its_crystal": {"r²SCAN": -5.72, "r²SCAN+rVV10": -5.81, "PBEsol": -4.99}, "from_the_free_atom": {"r²SCAN": -13.64, "r²SCAN+rVV10": -14.12, "PBEsol": -13.93, "HSE06": -13.75, "DD-PBE0": -13.85}}, "references'_moments_μB": {"the_free_atom": 3.0}, "methods_agree_on": {"the_sign_from_its_crystal": true, "the_sign_from_the_free_atom": true}, "by_charge": {"+5": {"mean_from_its_crystal_eV": {"r²SCAN": -5.72, "r²SCAN+rVV10": -5.81, "PBEsol": -4.99}, "mean_from_the_free_atom_eV": {"r²SCAN": -13.64, "r²SCAN+rVV10": -14.12, "PBEsol": -13.93, "HSE06": -13.75, "DD-PBE0": -13.85}, "r²SCAN_lowest_sites": {"cell 1": {"from_its_crystal_eV": -5.65, "charge_correction_in_that_eV": 1.87, "film's_bonds_changed": {"broken": {"Sr–O": 46, "Ti–O": 13}, "made": {"Sr–O": 40, "Ti–O": 15}}, "neighbours_Å": "O 1.84, O 1.93, O 1.96, O 2.00, O 2.11, O 2.25", "guest's_Bader_charge_e": 2.96, "cell's_moment_μB": 0, "atoms_within_3.6_Å_of_the_guest_xyz": "O 0.19 1.75 0.52; O -1.27 0.17 -1.45; O -1.24 -0.63 1.38; O 1.60 -0.56 1.05; O 1.42 -0.04 -1.56; O 0.08 -2.19 -0.49; Ti 1.57 -2.02 -1.47; Ti -1.04 0.13 3.15; Sr -1.10 3.04 -1.10; Sr 2.11 1.49 2.25; Sr -2.43 -2.17 -1.26; Ti 0.80 0.32 -3.48"}, "cell 2": {"from_its_crystal_eV": -5.8, "charge_correction_in_that_eV": 0.62, "film's_bonds_changed": {"broken": {"Sr–O": 50, "Ti–O": 25}, "made": {"Sr–O": 49, "Ti–O": 23}}, "neighbours_Å": "O 1.85, O 1.89, O 1.98, O 2.01, O 2.14, O 2.26", "guest's_Bader_charge_e": 2.96, "cell's_moment_μB": 0, "atoms_within_3.6_Å_of_the_guest_xyz": "O 0.89 -1.62 -0.11; O 0.66 0.80 -1.58; O 1.41 0.81 1.14; O -1.68 -0.68 -0.87; O -1.51 1.26 0.84; O -0.49 -0.68 2.11; Ti 0.61 0.51 2.95; O -1.80 1.97 -1.63; Ti -3.12 0.33 0.07; Ti -1.26 0.47 -2.87; Sr 3.27 -0.79 0.10; Ti -1.66 3.02 0.13; Sr 0.82 -2.74 2.16; Sr -0.28 -3.10 -1.80"}}}}, "charges_with_no_value": {"0": "In r²SCAN an electron lies in the film, away from the guest, in most or all of the cells.", "+1": "In r²SCAN an electron lies in the film, away from the guest, in most or all of the cells.", "+2": "In r²SCAN an electron lies in the film, away from the guest, in most or all of the cells.", "+3": "In r²SCAN an electron lies in the film, away from the guest, in most or all of the cells.", "+4": "In r²SCAN an electron lies in the film, away from the guest, in most or all of the cells."}, "run_times": ["the guest's starting places, by geometry alone, 2 runs: 6 to 7 s each on 4 vCPUs (AMD EPYC 9755).", "relaxations with a learned potential, and not DFT, 24 runs (106 atoms): 3 to 21 s each on one shared H100.", "relaxations at each charge, in r²SCAN at the searches' cutoff, in our DFT code, 2 runs (106 atoms): 153 to 184 s each on one H100.", "relaxations at each charge, in r²SCAN at the searches' cutoff, in our DFT code, 8 runs (106 atoms): 109 to 2,202 s each on 4 vCPUs (AMD EPYC, AMD EPYC 9755).", "relaxations of the film with the guest taken out, in r²SCAN at the searches' cutoff, in our DFT code, 5 runs (105 atoms): 335 to 1,010 s each on 4 vCPUs (AMD EPYC 9755).", "single points in r²SCAN, with the search for lower states, in our DFT code, 5 runs (105 atoms): 178 to 314 s each on 8 vCPUs (AMD EPYC 9755).", "single points in r²SCAN, then r²SCAN+rVV10, then PBEsol, with the search for lower states, in our DFT code, 8 runs (105 to 106 atoms): 117 to 1,399 s each on 8 vCPUs (AMD EPYC, AMD EPYC 9755).", "single points in HSE06, then DD-PBE0, with the search for lower states, in our DFT code, 2 runs (105 atoms): 17 to 21 s each on one H200.", "single points in HSE06, then DD-PBE0, with the search for lower states, in our DFT code, 6 runs (106 atoms): 18 to 69 s each on one H100.", "the free atom in r²SCAN, in our DFT code (1 atoms): 185 s on 8 vCPUs (Intel Xeon).", "the free atom in r²SCAN+rVV10, in our DFT code (1 atoms): 312 s on 8 vCPUs (Intel Xeon).", "the free atom in PBEsol, in our DFT code (1 atoms): 91 s on 8 vCPUs (AMD EPYC).", "the free atom in HSE06, in our DFT code (1 atoms): 146 s on 8 vCPUs (AMD EPYC).", "the free atom in DD-PBE0, in our DFT code (1 atoms): 210 s on 8 vCPUs (AMD EPYC 9755).", "the guest's own crystal, relaxed in r²SCAN, in our DFT code (1 atoms): 25 s on 8 vCPUs (Intel Xeon).", "the guest's own crystal, relaxed in r²SCAN+rVV10, in our DFT code (1 atoms): 25 s on 8 vCPUs (Intel Xeon).", "the guest's own crystal, relaxed in PBEsol, in our DFT code (1 atoms): 19 s on 8 vCPUs (AMD EPYC)."]}